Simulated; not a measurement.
{"formula": "La3AcO4Cl4", "space_group": "Pmm2", "property": "electric field gradients and quadrupole couplings", "method": {"name": "r²SCAN", "program": "dft", "known_error": "In our tests on 74 crystals, 83 quadrupole couplings of various elements lay typically 10% from the measured ones, and within 25% four times in five, though small ones can be far off."}, "notes": ["The gradients are for atoms at rest. Vzz is the tensor's principal value of largest size. A coupling is the size of eQVzz/h, for the isotope's tabulated quadrupole moment Q (Stone, IAEA, INDC(NDS)-0833, 2021). A site's number counts its element's sites in the structure's order.", "We haven't compared a gradient at Ac with measurement, so the known error doesn't cover it.", "The values leave out spin–orbit coupling.", "The remaining notes are on the crystal's structure and ground state.", "The gap in r²SCAN is typically 20 to 30% too narrow, by our tests."], "caution": "Some of these results are doubtful; see the notes after them.", "values": {"sites": {"La1": {"Vzz_1e21_V_per_m2": 6.2, "asymmetry": 0.16, "isotope": "139La", "quadrupole_coupling_size_MHz": 30.9, "highest_NQR_line_MHz": 6.6}, "La2": {"Vzz_1e21_V_per_m2": 7.37, "asymmetry": 0.03, "isotope": "139La", "quadrupole_coupling_size_MHz": 36.7, "highest_NQR_line_MHz": 7.87}, "Ac": {"Vzz_1e21_V_per_m2": 6.15, "asymmetry": 0.05}, "O1": {"Vzz_1e21_V_per_m2": -0.163, "asymmetry": 0.95, "isotope": "17O", "quadrupole_coupling_size_MHz": 0.101, "highest_NQR_line_MHz": 0.027}, "O2": {"Vzz_1e21_V_per_m2": -0.83, "asymmetry": 0.45, "isotope": "17O", "quadrupole_coupling_size_MHz": 0.514, "highest_NQR_line_MHz": 0.149}, "O3": {"Vzz_1e21_V_per_m2": -0.51, "asymmetry": 0.21, "isotope": "17O", "quadrupole_coupling_size_MHz": 0.317, "highest_NQR_line_MHz": 0.094}, "Cl1": {"Vzz_1e21_V_per_m2": -0.72, "asymmetry": 0.18, "Vzz_axis": "along c (towards a neighbouring La)", "isotope": "35Cl", "quadrupole_coupling_size_MHz": 1.43, "highest_NQR_line_MHz": 0.719}, "Cl2": {"Vzz_1e21_V_per_m2": -1.16, "asymmetry": 0.1, "Vzz_axis": "along c (towards a neighbouring Ac)", "isotope": "35Cl", "quadrupole_coupling_size_MHz": 2.29, "highest_NQR_line_MHz": 1.15}, "Cl3": {"Vzz_1e21_V_per_m2": -0.48, "asymmetry": 0.07, "Vzz_axis": "at 17° to its shortest bond (to La)", "isotope": "35Cl", "quadrupole_coupling_size_MHz": 0.947, "highest_NQR_line_MHz": 0.474}}}, "structure": {"cell": {"a": 4.156, "b": 8.301, "c": 7.007}, "sites": [["La", "1a", 0, 0, 0], ["La", "2h", 0.5, 0.2485, 0.3427], ["Ac", "1b", 0, 0.5, 0.9859], ["O", "1c", 0.5, 0, 0.1703], ["O", "1d", 0.5, 0.5, 0.1745], ["O", "2g", 0, 0.2453, 0.1723], ["Cl", "1a", 0, 0, 0.5389], ["Cl", "1b", 0, 0.5, 0.5326], ["Cl", "2h", 0.5, 0.2464, 0.7997]], "relaxed_in": "r²SCAN", "starting_structure": "a calculated one, made by putting other elements into a structure from the Materials Project or the Crystallography Open Database and relaxing it with the learned potential PET-OMat"}, "ground_state": {"method": "r²SCAN", "program": "dft", "energy_above_hull_meV_per_atom": 3, "magnetic_order": "none"}, "notes_on_the_results": {"notes": ["By Löwdin's projections, Cl1's p orbital along the axis of Vzz holds 1.83 electrons, and the two across it 1.83 each on average; Cl2's p orbital along the axis of Vzz holds 1.81 electrons, and the two across it 1.82 each on average; Cl3's p orbital along the axis of Vzz holds 1.81 electrons, and the two across it 1.82 each on average. These counts move charge from anions to cations, so they compare only between sites with like neighbours, and to about 0.03 electron. In our tests an imbalance of under 0.2 electron followed the gradient poorly.", "Where the asymmetry is near 1, Vzz's sign and axis say little."]}, "run_times": {"this_property": ["r²SCAN single point with electric field gradients (12 atoms, 168 k-points): 57 s on 4 vCPUs (Intel Xeon).", "r²SCAN single point (12 atoms, 168 k-points): 91 s on 4 vCPUs (Intel Xeon).", "Together these used 9.9 vCPU-minutes."]}}